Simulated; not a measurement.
{"formula": "ZnIn2CrF6", "space_group": "I4/mmm", "property": "effective masses", "method": {"name": "r²SCAN+U without spin–orbit coupling or phonons, as the bare bands' conductivity masses, averaged over each edge's carriers at 300 K", "program": "The DFT code and BoltzTraP2 26.3.1"}, "notes": ["A carrier's mass is the harmonic mean over directions.", "The distance to the next band is the least at one k-point, among the states within 0.1 eV of the edge.", "A density-of-states mass is that of one band with both spins which would hold as many carriers.", "Spin–orbit coupling on its heavy atoms can change the masses markedly.", "The moments are held in their order, which a real crystal may have lost at 300 K. Another order, even of nearly the same energy, can halve or double a heavy mass.", "These masses can depend strongly on the U, and with the same U two codes differed by a quarter in one of our tests. Real carriers in such a crystal may hop as small polarons, which are left out.", "Coordinates of k are in the reciprocal axes of the conventional cell.", "The remaining notes are on the crystal's structure and ground state.", "In our tests on five chlorides and bromides, the gap in r²SCAN with a U was up to 1.5 eV too narrow. We have tested no fluoride, whose gap may be several eV too narrow.", "r²SCAN+U can choose the wrong magnetic order, or give one to a crystal that really has none."], "caution": "Some of these results are doubtful; see the notes after them.", "values": {"electron_mass_mₑ": 0.45, "electron_masses_by_direction_mₑ": {"in the ab plane": 0.36, "along c": 0.84}, "electron_density_of_states_mass_mₑ": 0.53, "effective_density_of_conduction_states_at_300_K_per_cm3": 9.6e+18, "conduction_bottom_at": "zone-boundary point k = (0.5, 0.5, 0)", "distance_to_the_next_conduction_band_of_its_spin_eV": 0.77, "distance_to_the_conduction_bottom_of_the_other_spin_eV": 0.09, "hole_mass_mₑ": 3.1, "hole_masses_by_direction_mₑ": {"in the ab plane": 6.0, "along c": 1.6}, "hole_density_of_states_mass_mₑ": 2.3, "effective_density_of_valence_states_at_300_K_per_cm3": 9e+19, "valence_top_at": "Γ", "distance_to_the_next_valence_band_of_its_spin_eV": 1.02, "distance_to_the_valence_top_of_the_other_spin_eV": 1.44}, "structure": {"cell": {"a": 5.75, "c": 8.913}, "sites": [["Zn", "2a", 0, 0, 0], ["In", "4d", 0, 0.5, 0.25], ["Cr", "2b", 0, 0, 0.5], ["F", "4e", 0, 0, 0.222], ["F", "8h", 0.2554, 0.2554, 0]], "relaxed_in": "r²SCAN+U (U = 1 eV on Cr)", "starting_structure": "a calculated one from the Alexandria database"}, "ground_state": {"method": "r²SCAN+U", "program": "dft", "energy_above_hull_meV_per_atom": 99, "magnetic_order": "ferromagnetic", "kind_of_order_is_decided_in_this_method": false}, "notes_on_the_results": {"notes": ["The gap of these bands, 1.47 eV, is well under HSE06's, 2.60, but HSE06 can overstate the gaps of such compounds, so either may be the nearer.", "The remaining notes are on the crystal's structure and ground state.", "The magnetic order is undecided, since the lowest states are too close to rank with confidence.", "The gap depends on the order: in r²SCAN+U and on the same k-points, another state, with opposed spins and no net moment, has a gap that is 0.15 eV wider."], "on_the_method": {"known_error": "We have no test on magnets or on bands as narrow as its holes', whose masses depend strongly on the functional and the U, and whose real carriers often hop as small polarons."}}, "run_times": {"this_property": ["r²SCAN+U single point with band energies, 6 runs (10 atoms, 8×8×8 k-mesh, spin-polarised): from 10 s (bands at 40 k-points) to 23 s (bands at 194 k-points) on 16 vCPUs (AMD EPYC), summing to 1.8 min.", "BoltzTraP2, band interpolation and Boltzmann transport (10 atoms, 3 bands, 615 irreducible k-points): 20 s on 4 vCPUs (AMD EPYC).", "Together these used 31 vCPU-minutes."]}}